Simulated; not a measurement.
{"formula": "Y4Te2SeS4", "space_group": "C2/m", "property": "refractive index and optical absorption", "method": {"name": "r²SCAN+rVV10 by independent particles, moved to HSE06's gap, without excitons, local fields, phonons or spin–orbit coupling", "program": "dft", "known_error": "In our tests on 54 crystals with direct gaps over 1.2 eV, it missed the refractive index measured below the gap by 3% on average, while Abbe numbers were about a quarter too high, and absorption near the edge was often only half the measured."}, "notes": ["Local fields, which are strong in a molecule or a molecular ion, would lower the index most along its bonds, and can halve the birefringence. If p, d or f levels of Te form a band edge, spin–orbit coupling mixes them, which can brighten a weak or forbidden transition, though not one that parity forbids, and can shrink the spread between polarisations.", "The onsets share the error of HSE06's gap. In our tests on 150 semiconductors to which it gave 1 to 4 eV, HSE06 missed the measured gap by 0.3 eV on average, and was up to about 1 eV too narrow in ionic ones.", "Coordinates of k are in the reciprocal axes of the conventional cell.", "The remaining notes are on the crystal's structure and ground state.", "The gap in r²SCAN+rVV10 is typically 20 to 30% too narrow, by our tests."], "caution": "Some of these results are doubtful; see the notes after them.", "values": {"refractive_index_at_long_wavelengths": 2.64, "electronic_permittivity": 6.95, "refractive_index_at_589_nm": 2.9, "refractive_index_at_589_nm_by_polarisation": {"along b": 2.74, "at 52° from a": 2.8, "at 37° from c": 3.13}, "birefringence_at_long_wavelengths": 0.232, "birefringence_at_589_nm": 0.395, "abbe_number": null, "onset_of_direct_absorption_at_1_per_μm_eV": 2.43, "onset_above_band_gap_eV": 0.25, "onset_of_direct_absorption_at_10_per_μm_eV": 3.08, "direct_absorption_at_589_nm_per_μm": 0, "efficiency_of_an_ideal_solar_cell_0.5_μm_thick_by_direct_absorption_percent": 12.1}, "structure": {"cell": {"a": 6.665, "b": 13.548, "c": 6.665, "beta": 104.45}, "sites": [["Y", "8j", 0.2492, 0.3429, 0.7493], ["Te", "4i", 0.3673, 0, 0.6321], ["Se", "2a", 0, 0, 0], ["S", "4g", 0, 0.2868, 0], ["S", "4h", 0, 0.2128, 0.5]], "relaxed_in": "r²SCAN+rVV10", "starting_structure": "a calculated one, made by putting other elements into a structure from the Materials Project or the Crystallography Open Database and relaxing it with the learned potential PET-OMat"}, "ground_state": {"method": "r²SCAN+rVV10", "program": "dft", "energy_above_hull_meV_per_atom": 11, "magnetic_order": "none"}, "notes_on_the_results": {"notes": ["Every transition is moved up by 0.53 eV, which makes the least direct gap 2.38 eV, as in HSE06. The band gap in HSE06 is 2.18 eV, and without phonons nothing is absorbed between the two.", "The transition across r²SCAN+rVV10's least direct gap, at a point near k = (0.23, 0, −0.33), is forbidden or nearly so: its Kane energy 2|p|²/m is under 0.01 eV. The first transition at that point whose mean Kane energy is 1 eV or more lies 0.69 eV higher.", "Some polarisation reaches 1 per μm at 2.41 eV, and at 2.51 eV all of them do, a spread of 0.11 eV. The first polarisation lies at 22° from c and the last at 49° from a, 77° apart.", "Up to 9 eV, the mean ε₂, smoothed, has peaks of 1.1 at 2.7 eV, 6.1 at 3.3 eV and 10 at 5.2 eV.", "The mean index rises by 0.3188 from 656 to 486 nm, for an Abbe number of 6.0, which doesn't count, since the crystal absorbs at or near those wavelengths.", "Sunlight (AM1.5G) offers 11.0 mA/cm² above the band gap of 2.18 eV, of which a film 500 nm thick on a mirror, with no reflection at its front, absorbs 7.1 by direct transitions. With only the radiative loss of a perfect absorber with that gap, a film's efficiency would be 12.1%.", "Spin–orbit coupling, which is left out, narrows the least direct gap by 0.12 eV, and may move the onsets by as much."]}, "run_times": {"this_property": ["HSE06 single point with band energies (11 atoms, 36 k-points, bands at 8 k-points): 29 s on 16 vCPUs (AMD EPYC).", "r²SCAN+rVV10 single point with independent-particle optics, 2 runs (11 atoms, 60 k-points): 37 s (1 k-point for the optics, 41 empty bands) and 11 min (73 empty bands) on 4 vCPUs (AMD EPYC).", "Together these used 53 vCPU-minutes."]}}